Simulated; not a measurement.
{"formula": "KPb2OsO6", "space_group": "P2_1/c", "property": "orbital make-up of the electronic states", "method": {"name": "r²SCAN, with Löwdin's projections of the states", "program": "our DFT code", "known_error": "In our tests on 61 crystals, our DFT code and VASP agreed within 0.05 eV on a centre and 1 point on a share nine times in ten, but another choice of orbitals often changes a share by 10 to 60% of itself, and typically moves a centre by 0.1 eV, or by 0.3 for an early metal's d and 0.7 for a metal's p."}, "notes": ["Our DFT code projects the states on free atoms' orbitals, made orthogonal by Löwdin's method, and our own script averages over energy, so counts and shares are approximate.", "A shell's centre is the mean energy of the middle 80% of its filled states, over all its element's atoms, and its marks are the means around their 10% and 90% points. Its count includes its share of the bonds, so a formally empty shell has one too.", "What a shell has below the lowest energy that is counted, as in the 2s bands of N, O and F, is left out, so its count can be short.", "Energies are from the Fermi level, and states are counted down to −12 eV, or −17 for K 3p and Pb 6s. A shell may have gaps between its marks, so its centre is a mean and needn't be a level. Weight in a distant band can pull a mark far out, and the centre too.", "Densities of states are of both spins, and are converged to about 5%, except beside narrow peaks and in dips. Those at the Fermi level are averaged over about 0.1 eV, so beside a steep edge they take in its tail.", "The empty d shell of K isn't projected on, though those of Ca, Sr and Ba are. So the other atoms' figures take in part of that weight, and can read up to about a fifth higher than they would beside one of those three.", "The rest of the states lies in shells that aren't named, such as most elements' outer s, or in no orbital, as between the atoms. Most metals' empty p shells aren't projected on, so their neighbours' counts and shares take in part of that weight.", "These states are calculated without spin–orbit coupling, which would split Os 5d and Pb 6p.", "The remaining notes are on the crystal's structure and ground state.", "Without a U, r²SCAN can turn an insulating oxide or halide with moments into a metal.", "The magnetic orders were compared without spin–orbit coupling, which is strong on Os, and can change which is lowest.", "r²SCAN can give a metal moments that are too large, or that the real one lacks, and can choose the wrong order."], "caution": "The crystal's structure or ground state is in some doubt; see the notes after the results.", "values": {"filled_shells": {"K 3p": {"electrons_per_atom": 5.9, "centre_eV": -13.29, "lower_mark_eV": -13.4, "upper_mark_eV": -13.2}, "Pb 6s": {"electrons_per_atom": 1.7, "centre_eV": -6.72, "lower_mark_eV": -8.8, "upper_mark_eV": -1.7}, "Pb 6p": {"electrons_per_atom": 0.9, "centre_eV": -4.03, "lower_mark_eV": -6.8, "upper_mark_eV": -1.3}, "Os 5d": {"electrons_per_atom": 4.9, "centre_eV": -5.84, "lower_mark_eV": -7.5, "upper_mark_eV": -1.3}, "O 2p": {"electrons_per_atom": 4.8, "centre_eV": -3.74, "lower_mark_eV": -6.9, "upper_mark_eV": -1.8}}, "states_at_the_fermi_level_per_eV_per_atom": 0.17, "mean_states_per_eV_per_atom_in_ranges_from_the_fermi_level": {"−1.5 to 0 eV": 0.17, "−0.3 to 0 eV": 0.2, "0 to 0.3 eV": 0.26, "0 to 1.5 eV": 0.33}, "shares_at_the_fermi_level_percent": {"O 2p": 43, "Os 5d": 40, "Pb 6p": 10, "Pb 6s": 4, "the rest": 3}, "states_at_the_fermi_level_per_eV_per_atom_of_its_element": {"Pb 6s": 0.032, "Pb 6p": 0.088, "Os 5d": 0.68, "O 2p": 0.12}}, "structure": {"cell": {"a": 5.657, "b": 6.564, "c": 9.994, "beta": 123.26}, "sites": [["K", "2a", 0, 0, 0], ["Pb", "4e", 0.2177, 0.0393, 0.7216], ["Os", "2d", 0.5, 0, 0.5], ["O", "4e", 0.1876, 0.1458, 0.4845], ["O", "4e", 0.2485, 0.7123, 0.8908], ["O", "4e", 0.418, 0.1095, 0.3032]], "relaxed_in": "r²SCAN", "starting_structure": "a calculated one from the Alexandria database"}, "ground_state": {"method": "r²SCAN", "program": "our DFT code", "energy_above_hull_meV_per_atom": 16, "magnetic_order": "ferromagnetic", "kind_of_order_is_decided_in_this_method": false}, "notes_on_the_results": {"notes": ["Within 1.5 eV of the Fermi level the density of states, per eV and atom and averaged over about 0.1 eV, is highest (0.76) at +0.55 eV. It stays above half of that from +0.28 to +0.78 eV. Within 1.5 eV of the Fermi level it is lowest (0.002) at −0.70 eV.", "The remaining notes are on the crystal's structure and ground state.", "The magnetic order is undecided, since the lowest states are too close to rank with confidence."]}, "run_times": {"this_property": ["Our DFT code, r²SCAN single point with density of states (20 atoms, 210 k-points, 960-point k-mesh for the density of states, spin-polarised): 1.7 min on 16 vCPUs (AMD EPYC)."]}}